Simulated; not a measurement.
{"formula": "Ge3N4", "space_group": "P6_3/m", "property": "point defect", "of": {"defect": "Al on Ge's site"}, "method": {"name": "HSE06 supercell at one k-point, with the atoms held where r²SCAN left them after a search in PBEsol, and corrected for its size", "program": "VASP 6.6.1, with our DFT code for the band gap and the permittivities, and pydefect 0.10.1 for the correction", "known_error": "Only two deep acceptors' levels were checked, which were 0.06 and 0.13 eV deeper than measured; it binds localised holes less deeply than our study in r²SCAN, by up to 2 eV in the widest gaps."}, "notes": ["Charges from +1 to −1 were calculated, in a supercell of 84 atoms whose images lie 10.1 Å apart. There, at one mean-value k-point, away from Γ, VASP relaxed seven defect structures with PBEsol, and then, with r²SCAN, the best at each charge that the defect held. A relaxation stops, often at its first step in the second functional, once it is predicted to gain under 4 meV more in the first or 8 meV in the second, and that gain is counted. One that runs out of steps may have up to 50 meV left. The size correction (after Kumagai and Oba) uses a static permittivity of 9.2 to 9.4 by axis.", "Only the nearest neighbours are listed, so longer bonds may be left out.", "The remaining notes are on the crystal's structure and ground state.", "The gap in r²SCAN is typically 20 to 30% too narrow, by our tests."], "caution": "Some of these results are doubtful; see the notes after them.", "structure": {"cell": {"a": 8.044, "c": 3.08}, "sites": [["Ge", "6h", 0.1714, 0.4063, 0.25], ["N", "2c", "1/3", "2/3", 0.25], ["N", "6h", 0.3306, 0.3028, 0.25]], "relaxed_in": "r²SCAN", "starting_structure": "a calculated one from the Materials Project"}, "values": {"host_band_gap_eV": 3.7, "stable_charges": [0, -1], "further_charges_may_be_stable": true, "transition_levels": [{"charges": "0/-1", "above_valence_band_eV": 0.77, "below_conduction_band_eV": 2.94}]}, "ground_state": {"method": "r²SCAN", "program": "our DFT code", "energy_above_hull_meV_per_atom": 0, "magnetic_order": "none"}, "notes_on_the_results": {"notes": ["VASP then ran HSE06 on two of the defect's structures and on the perfect cell, with the atoms held. Those are the states that were stable in r²SCAN or might become so, and the hybrid hasn't tested any other charge. The valence-band top is the perfect cell's highest level, moved by r²SCAN's step from its k-point to the true top, and the gap of 3.7 eV is HSE06's by our DFT code.", "As the Fermi level rises through the gap, the defect's charge goes from 0 to −1. (0/−1) lies 0.77 eV above the valence-band top and 2.94 eV below the conduction-band bottom. No positive state was found to be stable in the gap (but no starting structure put a second hole into the first one's distortion).", "Counting from the valence-band top, the study from r²SCAN's energies, in the same gap, has (0/−1) at 0.95 eV. That study's energy at a charge of 0 isn't plain r²SCAN's, whose self-interaction tends to spread a carrier. The trapped hole's energy is taken from its orbital, as calculated in the same structure without that carrier.", "At a charge of −1, it has 4 N at 1.83 Å, where Ge had 4 N at 1.84 Å. At a charge of 0, with one unpaired electron and 60% of the atoms' spin on one N, it has 4 N at 1.82 to 1.90 Å, where Ge had 4 N at 1.84 Å.", "With self-interaction taken out, the study in r²SCAN traps a hole 0.95 eV from the valence-band top, at a charge of 0. Methods can differ by half an eV or more on such a carrier, even on one structure.", "HSE06 often makes so wide a gap too narrow, by a few tenths of an eV or, in the widest, by over 2 eV, so levels may lie further from one edge or both than is given, and one just inside the true gap may be missed."]}, "run_times": {"this_property": ["Our DFT code, r²SCAN single point (14 atoms, 72 k-points): 7 s on 4 vCPUs (AMD EPYC).", "Our DFT code, HSE06 single point (14 atoms, 72 k-points): 19 s on 16 vCPUs (AMD EPYC).", "Our DFT code, r²SCAN single point with band energies (14 atoms, 160 k-points, bands at 4 k-points): 11 s on 4 vCPUs (AMD EPYC).", "Our DFT code, r²SCAN DFPT Γ-point phonons, permittivity and Born charges with their ground state (14 atoms, 144 k-points, further k-points of its own for the field's response): 40 s on 16 vCPUs (AMD EPYC).", "pydefect, finite-size charge corrections, 12 runs: 2 to 3 s each on 4 vCPUs (AMD EPYC), summing to 27 s.", "Its runs, timed or not, include those on the perfect crystal, and the semilocal search for the defect's structures."]}}